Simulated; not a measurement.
{"formula": "BaGa2Ge2O8", "space_group": "P2_1/c", "property": "the electronic and static permittivities, Born charges and optical vibrations at Γ", "method": {"name": "the dielectric response, starting from the crystal as relaxed in revPBE", "program": "our DFT code", "run_in": "revPBE", "as_run": ["Our DFT code calculated the response to a field and the vibrations at Γ by perturbation theory in revPBE, for the relaxed crystal."], "by_quantity": ["birefringence: revPBE, of the electrons alone, at long wavelengths; in size", "refractive index: revPBE, of the electrons alone, at long wavelengths"], "in_general": "Perturbation theory gives the electronic permittivity and, except in most magnets, the Born charges. Where it can't take the ground state's functional, another stands in. Harmonic vibrations give the ions' part. Against measurements, r²SCAN's electronic permittivity was typically 5% off (HSE06's 2%), at worst 31% high or 66% low, and the top frequency 3%. Across 120 crystals, r²SCAN's static permittivity was typically 4% off below 20, and 21% above. Our DFT code gives the electrons' response and force constants. A repeat uses VASP. Our own scripts take slopes where runs give only forces or Berry phases, impose symmetry and sum rules, find the modes, and apply Gonze and Lee's formulas."}, "notes": ["Our DFT code calculated the response to a field and the vibrations at Γ by perturbation theory in revPBE, for the relaxed crystal."], "structure": {"cell": {"a": 8.951, "b": 10.16, "c": 9.62, "beta": 90.37}, "sites": [["Ba", "4e", 0.2497, 0.0847, 0.1068], ["Ga", "4e", 0.0707, 0.6916, 0.0639], ["Ga", "4e", 0.4325, 0.0823, 0.7239], ["Ge", "4e", 0.0628, 0.0858, 0.7315], ["Ge", "4e", 0.4388, 0.6964, 0.0674], ["O", "4e", 0.0088, 0.0737, 0.3057], ["O", "4e", 0.058, 0.6346, 0.6297], ["O", "4e", 0.0621, 0.1956, 0.5884], ["O", "4e", 0.2446, 0.0882, 0.81], ["O", "4e", 0.2609, 0.6456, 0.009], ["O", "4e", 0.4311, 0.1958, 0.573], ["O", "4e", 0.4416, 0.6374, 0.629], ["O", "4e", 0.4901, 0.0861, 0.3025]], "relaxed_in": "revPBE", "starting_structure": "a measured one from the Crystallography Open Database"}, "values": {"electronic_permittivity": 3.03, "static_permittivity": 8.4, "refractive_index": 1.741, "birefringence": 0.029, "lowest_optical_vibration_at_Γ_in_cm⁻¹": 51, "highest_vibration_at_Γ_without_the_longitudinal_shift_in_cm⁻¹": 822, "highest_vibration_at_Γ_with_the_longitudinal_shift_in_cm⁻¹": 839}, "notes_on_the_results": {"notes": ["Electronic permittivity ε∞, with the ions held: 3.07 along b, and from 2.97 to 3.04 in the plane of a and c, with a mean of 3.03. Well below the gap and above the vibrations, the mean gives a refractive index of 1.741, and the birefringence is 0.029.", "Born charges in e, as means over directions, with their range over an element's sites: Ba +2.78, Ga +2.76 to +2.84, Ge +3.08 to +3.15, O −1.89 to −1.71.", "Static permittivity, with the ions free and the cell held: 8.09 along b, and from 8.51 to 8.69 in the plane of a and c, with a mean of 8.43. Of the 5.40 that the ions add to the mean, 0.63 comes from the vibration at 68 cm⁻¹ (kinetic energy 76% Ba and 12% O) and 0.60 from that at 86 cm⁻¹ (59% Ba, 16% Ga, 13% O and 12% Ge). The lowest vibration that adds 0.1 or more is at 51 cm⁻¹ (38% O, 27% Ge and 26% Ga), and adds 0.27. The polar vibrations' mean frequency, weighted by what each adds and taken over inverse squares, is 105 cm⁻¹.", "Optical vibrations at Γ, without the longitudinal shift, run from 51 to 822 cm⁻¹, and number 153. The lowest one's kinetic energy is 38% O, 27% Ge and 26% Ga, and the highest one's 91% O. With the field that a long polar wave brings, the highest frequency in any direction is 839 cm⁻¹."]}, "run_times": {"this_calculation": ["Our DFT code, revPBE DFPT Γ-point phonons, permittivity and Born charges with their ground state (52 atoms, 16 k-points, further k-points of its own for the field's response): 4.0 min on 16 vCPUs (AMD EPYC)."]}}